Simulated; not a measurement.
{"formula": "LuH2Br", "space_group": "R-3m", "property": "spin–orbit splittings at the band edges", "method": {"name": "r²SCAN with spin–orbit coupling", "program": "dft", "known_error": "In our tests on 11 semiconductors with no atom heavier than tellurium, r²SCAN's split-off energies were typically 5% under the measured ones (in Carrier and Wei, arXiv:cond-mat/0403409), while its gaps are usually too narrow, and its spin splittings have had only one test against measurement (Sakano et al., arXiv:1205.3005)."}, "notes": ["The bands, and so the gap, were made self-consistent with spin–orbit coupling, with no atom moved.", "The crystal has an inversion, which with time reversal keeps every level twofold, so no band's spins are split.", "Coordinates of k are in the reciprocal axes of the conventional cell.", "The remaining notes are on the crystal's structure and ground state.", "The gap in r²SCAN+rVV10 is typically 20 to 30% too narrow, by our tests."], "structure": {"cell": {"a": 3.632, "c": 30.444}, "sites": [["Lu", "6c", 0, 0, 0.1161], ["H", "6c", 0, 0, 0.186], ["H", "6c", 0, 0, 0.4554], ["Br", "6c", 0, 0, 0.2802]], "relaxed_in": "r²SCAN+rVV10", "starting_structure": "a guess, made by putting other elements into another crystal's structure, and relaxing or resizing it with learned potentials"}, "values": {"r²SCAN_gap_without_the_coupling_eV": 1.82, "r²SCAN_gap_with_the_coupling_eV": 1.8, "valence_top_at": "Γ", "conduction_bottom_at": "near k = (0.11, 0.11, 0)", "valence_spin_splitting_meV": 0, "valence_spin_splitting_coefficient_α_eV_Å": 0, "conduction_spin_splitting_meV": 0, "conduction_spin_splitting_coefficient_α_eV_Å": 0}, "ground_state": {"method": "r²SCAN+rVV10", "program": "dft", "energy_above_hull_meV_per_atom": 0, "magnetic_order": "none"}, "notes_on_the_results": {"notes": ["Without the coupling, neither edge is a threefold level that lies clear of the other bands, so no split-off energy is given."]}, "run_times": {"this_property": ["r²SCAN single point, 2 runs (8 atoms): 4 s (100 k-points) and 6 s (432 k-points) on 4 vCPUs (AMD EPYC).", "r²SCAN single point with band energies, 2 runs (8 atoms, 100 k-points): 3 s (bands at 28 k-points) and 5 s (bands at 81 k-points) on 4 vCPUs (AMD EPYC).", "r²SCAN+SOC single point with band energies (8 atoms, 100 k-points, with a search for the band edges over many further k-points): 6 s on 16 vCPUs (AMD EPYC).", "Together these used 2.8 vCPU-minutes."]}}